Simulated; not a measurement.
{"formula": "Bi2NiO6", "space_group": "P4_2/mnm", "property": "quasiparticle band gap", "method": {"name": "G₀W₀ from HSE06, without phonons or spin–orbit coupling", "program": "VASP 6.6.1", "known_error": "In our tests on 15 magnetic insulators of 3d metals, G₀W₀ from HSE06 was within 0.45 eV of the measured gap, mostly an optical one, in five of divalent manganese, and 0.8 to 1.8 eV too wide in the others, but in one more, which r²SCAN leaves nearly without a gap, it was 1.1 eV too narrow."}, "notes": ["The d orbitals of Ni are filled as in the ground state, but neither HSE06 nor G₀W₀ has a U.", "Whether the gap is direct is judged in the zone of the magnetic cell, which is twice as large as the crystal's primitive cell and folds its bands.", "Spin–orbit coupling on Bi can narrow the gap by tenths of an eV or more where its p or d states form a band edge, above all a degenerate one.", "HSE06 can hold up moments and open a false gap in a compound that is really a metal, as many with one d electron or a mixed valence are.", "VASP gives the quasiparticle levels, in the ground state's magnetic order, and our own scripts extrapolate them in k-points and basis and interpolate them between k-points.", "The remaining notes are on the crystal's structure and ground state.", "r²SCAN+U can choose the wrong magnetic order, or give one to a crystal that really has none."], "caution": "Some of these results are doubtful; see the notes after them.", "structure": {"cell": {"a": 4.83, "c": 9.727}, "sites": [["Bi", "4e", 0, 0, 0.3329], ["Ni", "2a", 0, 0, 0], ["O", "4f", 0.3012, 0.3012, 0], ["O", "8j", 0.309, 0.309, 0.3366]], "relaxed_in": "r²SCAN+U (U = 2.4 eV on Ni)", "starting_structure": "a calculated one from the Materials Project"}, "values": {"band_gap_eV": 0.67, "gap_type": "indirect, but nearly direct", "least_direct_gap_eV": 0.7, "numerical_error_eV": 0.24, "band_gap_with_spin_orbit_eV": null, "band_gap_in_HSE06_eV": 0.63, "quasiparticle_weight_at_valence_top": 0.71, "quasiparticle_weight_at_conduction_bottom": 0.76}, "ground_state": {"method": "r²SCAN+U", "program": "our DFT code", "energy_above_hull_meV_per_atom": 13, "band_gap_eV": 0.11, "band_gap_with_spin_orbit_eV": 0.12, "magnetic_order": "antiferromagnetic"}, "notes_on_the_results": {"notes": ["Other k-points, in another valley or along a flat band, lie so near an edge in energy that whether the gap is direct is too close to tell.", "In r²SCAN+U the valence-band top lies elsewhere.", "By their charge within the atoms' spheres, at the nearest k-points that were calculated, the states at the top are 50% O p and 35% Ni d, and those at the bottom 37% O p, 22% Bi s and 11% O s. At the k-points that were calculated, the lowest empty level with 35% or more of its charge in d orbitals lies 4.81 eV above the bottom. It has 81% in them, with most on Ni. In HSE06 that margin is 5.24 eV. In these runs HSE06's own gap is 0.63 eV, and these two states lie 0.76 eV apart in it. The electrons' permittivity ε∞, in the RPA on HSE06's orbitals, is 6.0 on the finest mesh, and 6.3 on the one before. The quasiparticles' weights Z are 0.71 at the top and 0.76 at the bottom.", "Convergence: meshes of 2 and 4 k-points, with the screening and the empty bands cut off at 100 eV, put the two edge states 0.77 eV apart. Extrapolating the mesh changes that by −0.04 eV, and extrapolating the basis by −0.06 eV. These steps are numerical, and only their sum is G₀W₀'s gap. The basis's effect was found by G₀W₀ from r²SCAN+U on a coarse mesh, in the chemical cell with parallel spins, with cutoffs of up to 360 eV, and carried to these states by a fit on their orbitals. The gap's numerical error is about ±0.24 eV, mostly from the basis.", "With spin–orbit coupling and the spins along c, the gap is 0.68 eV and the lowest empty d level lies 4.76 eV above the bottom. The shifts are those of like states in self-consistent r²SCAN+U, at the edges' k-points and others near them in energy. That run has a U of 4 eV, starts from the collinear filling of the d orbitals, and tries no other. These values with the coupling are unsure, since on Bi the coupling may be strong enough to reorder a shell or to bring another level to the gap, which such shifts would miss.", "The remaining notes are on the crystal's structure and ground state.", "The ground state's band edges weren't searched for again with spin–orbit coupling, so its gap with that may be too wide."]}, "run_times": {"this_property": ["Our DFT code, r²SCAN+U single point with band energies (36 atoms, 192 k-points, bands at 1 k-point, spin-polarised): 5 s on one H100 GPU."]}}